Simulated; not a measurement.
{"formula": "Li2ThGeSe4", "space_group": "P2/m", "property": "band gap", "method": {"name": "HSE06, without phonons or spin–orbit coupling, but for the values that name the coupling", "program": "dft", "known_error": "In our tests on 150 semiconductors to which it gave 1 to 4 eV, HSE06 missed the measured gap by 0.3 eV on average, and was up to about 1 eV too narrow in ionic ones."}, "notes": ["The change that spin–orbit coupling makes to the gap is from HSE06 made self-consistent with it.", "Coordinates of k are in the reciprocal axes of the conventional cell."], "values": {"band_gap_eV": 1.54, "gap_type": "indirect", "valence_top_at": "zone-boundary point k = (0, 0.5, 0)", "conduction_bottom_at": "Γ", "least_direct_gap_eV": 1.88, "least_direct_gap_at": "zone-boundary point k = (0.5, 0, −0.5)", "band_gap_with_spin_orbit_eV": 1.53, "least_direct_gap_with_spin_orbit_eV": 1.88}, "structure": {"cell": {"a": 6.823, "b": 4.155, "c": 7.099, "beta": 109.51}, "sites": [["Li", "1a", 0, 0, 0], ["Li", "1f", 0, 0.5, 0.5], ["Th", "1e", 0.5, 0.5, 0], ["Ge", "1g", 0.5, 0, 0.5], ["Se", "2m", 0.2451, 0, 0.745], ["Se", "2n", 0.2513, 0.5, 0.2553]], "relaxed_in": "r²SCAN", "starting_structure": "a calculated one from the Alexandria database"}, "ground_state": {"method": "r²SCAN", "program": "dft", "energy_above_hull_meV_per_atom": 76, "band_gap_eV": 1.34, "band_gap_with_spin_orbit_eV": 1.32, "magnetic_order": "none"}, "run_times": {"this_property": ["HSE06 single point with band energies, 2 runs (8 atoms): 12 s (24 k-points, bands at 1 k-point) and 21 s (80 k-points, bands at 5 k-points) on 16 vCPUs (Intel Xeon).", "HSE06+SOC single point with band energies (8 atoms, 24 k-points, bands at 1 k-point): 48 s on 16 vCPUs (Intel Xeon).", "Together these used 22 vCPU-minutes."]}}